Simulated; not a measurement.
{"conductor": "NiAl (CsCl type)", "grain_boundary": "asymmetric 52.2° boundary (3 -4 0)/(2 -11 10) (Σ75)", "guest": "O", "series": ["O at the asymmetric 52.2° boundary (3 -4 0)/(2 -11 10) (Σ75) of NiAl (CsCl type)", "4.88 guests per nm² at the asymmetric 52.2° boundary (3 -4 0)/(2 -11 10) (Σ75) of NiAl (CsCl type)"], "method_of_the_energies": "Plane-wave PAW DFT in our DFT code, at 0 K, without vibrations or spin–orbit coupling. The periodic cell has 322 atoms, and two boundaries about 16 Å apart, which an inversion makes alike. r²SCAN relaxed its atoms (to 0.015 eV/Å, on a coarser mesh, and without the program's test for saddles) and its third vector. The energies are single points on a mesh of 18 k-points in the whole zone, in a single layer along the normal, with a Gaussian smearing of 0.15 eV extrapolated to none, and with the search for lower electronic states on. Those in PBEsol and RPBE are on r²SCAN's structures, scaled evenly to each method's own bulk volume. The plane waves fade out smoothly around 540 eV in r²SCAN, 510 eV in PBEsol and 510 eV in RPBE. The segregation energy is the mean cost of moving a guest to the boundary from the perfect crystal, so a negative one favours the boundary. In the perfect crystal the guest is taken as an added atom, and has the lowest of 1 form that r²SCAN relaxed, in holes that a learned potential proposed. That cell is fixed, and has 144 sites and 84 k-points. Any of the host's formula units that are gained or lost count at the bulk's energy. The clean boundary has the same cutoffs and k-points.", "method_of_the_resistance": "Landauer transmission at zero bias between two semi-infinite perfect crystals, from plane-wave PAW DFT in our DFT code, in r²SCAN, PBEsol and LAK (the meta-GGA of Lebeda, Aschebrock and Kümmel), all on one structure. The junction's potential comes from a slab of 476 atoms, with about 15 Å or more of each crystal, k-points that span 38 Å or more, a Gaussian smearing of 0.1 eV and no search for lower electronic states. Each crystal's potential comes from a bulk run of its own. The plane waves fade out smoothly around 540 eV in r²SCAN, 510 eV in PBEsol and 570 eV in LAK. The conductance per area, G, is averaged over the electrons' energies at 300 K, with the atoms at rest, and is summed over 50 inequivalent k-points in r²SCAN, on a fixed mesh of 12×8. With G₁ and G₂ the perfect crystals' ballistic conductances, the specific resistance is 1/G − (1/G₁ + 1/G₂)/2, a formula that takes the arriving electrons' directions to be randomised. 1 fΩ m² is 10⁻¹⁵ Ω m². The junction is one boundary of the periodic cell, cut midway to the next on each side, and not relaxed again. The program's second, refined self-consistent run was left out.", "structure_found_by": "The clean boundary is the lowest that r²SCAN relaxed after a search on learned potentials. Each of its repeats was given 6 guests. 4 independent searches, and one more from their best, made 4,964 trials on the learned PET-MAD-XS, many with annealing, that varied the guests' places and the host's atoms. The learned PET-MAD ranked the best, and another learned potential annealed the lowest again. r²SCAN relaxed 24 candidates, and this is the lowest that ended soundly, as the relaxation's mesh ranked them. No larger repeat was tried, and the search kept the boundary to a layer about 10 Å thick. The host could rebuild, so the added resistance includes any change of the host's own form, and the segregation energy any gain that the clean boundary's search had missed.", "tests": "For three lone O and C atoms at such boundaries in Ru and Cu, finer meshes at the boundary changed the segregation energy by at most 0.025 eV (2.5%). A finer sum over k-points, with 15 Å of each crystal in place of 11, changed the added resistance by at most 3% of itself. Thicker grains weren't tested with a guest. Without one, grains about 1.7 times as thick changed the resistance by 7% in MoSi2, by 4% in Cu and by under 2% in seven other conductors. On 15 ordered grain boundaries in 11 conductors, 25 Å of each crystal in the slab changed the resistance by at most 0.5%. As a second code, SIESTA with TBtrans repeated 21 of our smaller general boundaries and faults in PBEsol, on the same structures and by the same formula. Of those, 9 had guests, and all were drawn at random. Our DFT code's whole resistance differed from SIESTA's by a median 0.9%, and by at most 19%.", "lab_check": "We found no usable measurement of what a known amount of an impurity adds to a boundary's resistance. On elemental metals' clean boundaries this method missed its lab check, as in earlier studies, since real polycrystals resisted up to several times as much. These energies haven't been compared with measurements.", "geometry": {"chosen": "At random, from the boundaries with unlike planes on the two sides that fit a small periodic cell, are turned by over 15° and lie over 10° from a symmetric one, leaving out those near Σ3 to Σ11. It stands for a general boundary, but isn't a draw from a real film's.", "lower grain": {"plane": "(3 -4 0)", "along_x": "[0 0 -1]"}, "upper grain": {"plane": "(2 -11 10)", "along_x": "[-1 -2 -2]"}, "disorientation_deg": 52.2, "that_smallest_equivalent_rotation's_axis_from_the_boundary's_normal_deg": 90, "sigma": 75, "largest_strain_of_either_grain_in_the_plane_percent": 0.0, "r²SCAN_lattice_constants_A": [2.864, 2.864, 2.864]}, "doubts": ["Some of these results are doubtful; see the notes after them."], "guests_per_nm2": 4.88, "resistance": {"r²SCAN": {"specific_resistance_fOhm_m2": 1.29, "conductance_per_fOhm_m2": 0.443, "perfect_crystal's_ballistic_conductance_per_fOhm_m2": {"lower grain": 1.03, "upper grain": 1.04}, "percent_of_channels_reflected": {"lower grain": 56.8, "upper grain": 57.2}, "percent_that_must_reflect_for_want_of_a_channel_at_the_same_wavevector_of_this_cell": {"lower grain": 4.0, "upper grain": 4.0}, "change_in_the_resistance_on_every_other_k_point_percent": 0.5}, "PBEsol": {"specific_resistance_fOhm_m2": 1.22, "conductance_per_fOhm_m2": 0.4572, "perfect_crystal's_ballistic_conductance_per_fOhm_m2": {"lower grain": 1.03, "upper grain": 1.04}, "percent_of_channels_reflected": {"lower grain": 55.6, "upper grain": 55.9}, "percent_that_must_reflect_for_want_of_a_channel_at_the_same_wavevector_of_this_cell": {"lower grain": 3.0, "upper grain": 4.0}, "change_in_the_resistance_on_every_other_k_point_percent": 0.5}, "LAK": {"specific_resistance_fOhm_m2": 1.38, "conductance_per_fOhm_m2": 0.4262, "perfect_crystal's_ballistic_conductance_per_fOhm_m2": {"lower grain": 1.02, "upper grain": 1.04}, "percent_of_channels_reflected": {"lower grain": 58.4, "upper grain": 58.8}, "percent_that_must_reflect_for_want_of_a_channel_at_the_same_wavevector_of_this_cell": {"lower grain": 4.0, "upper grain": 5.0}, "change_in_the_resistance_on_every_other_k_point_percent": 0.3}}, "its_range_across_methods_as_percent_of_their_mean": 12.0, "resistivity_that_one_such_boundary_across_a_line_every_10_nm_would_add_uOhm_cm": {"r²SCAN": 12.9, "PBEsol": 12.2, "LAK": 13.8}, "the_clean_boundary": {"r²SCAN_energy_J_m2": 1.31, "specific_resistance_fOhm_m2": {"r²SCAN": 0.723, "PBEsol": 0.689, "LAK": 0.778}}, "added_resistance": {"fOhm_m2": {"r²SCAN": 0.564, "PBEsol": 0.531, "LAK": 0.597}, "as_percent_of_the_clean": {"r²SCAN": 78.1, "PBEsol": 77.1, "LAK": 76.8}, "agreement": "Every method has the resistance rise.", "fOhm_m2_on_every_other_k_point": {"r²SCAN": 0.567, "PBEsol": 0.534, "LAK": 0.597}}, "the_boundary": {"about": "In r²SCAN, against the perfect crystal with as many atoms. An atom is disturbed if its dozen or so nearest neighbours lie, as a root mean square, over 0.25 Å from their places on either side, where one of the wrong element counts as missing. Those counts, the distances and the holes are of the host's atoms alone. A guest's neighbours reach to 1.25 times its shortest bond to another element, allowing for the atoms' sizes.", "guests": [{"height_over_the_boundary's_plane_A": -0.7, "neighbours_A": [["Al", 1.79], ["Al", 1.8], ["Al", 1.81]], "Voronoi_volume_A3": 12.3}, {"height_over_the_boundary's_plane_A": -0.1, "neighbours_A": [["Al", 1.8], ["Al", 1.81], ["Al", 1.87]], "Voronoi_volume_A3": 13.6}, {"height_over_the_boundary's_plane_A": -0.5, "neighbours_A": [["Al", 1.76], ["Al", 1.78], ["Al", 1.83]], "Voronoi_volume_A3": 12.7}, {"height_over_the_boundary's_plane_A": -0.3, "neighbours_A": [["Al", 1.87], ["Al", 1.9], ["Al", 1.92], ["Al", 2.03]], "Voronoi_volume_A3": 10.8}, {"height_over_the_boundary's_plane_A": -0.7, "neighbours_A": [["Al", 1.77], ["Al", 1.81], ["Al", 1.82]], "Voronoi_volume_A3": 12.1}, {"height_over_the_boundary's_plane_A": -0.4, "neighbours_A": [["Al", 1.76], ["Al", 1.79], ["Ni", 2.01]], "Voronoi_volume_A3": 12.9}], "the_guest_in_the_bulk": {"sort": "an added atom", "neighbours_A": [["Al", 1.76], ["Al", 1.77], ["Ni", 1.92], ["Ni", 1.93]], "Voronoi_volume_A3": 8.4}, "with_the_guests": {"repeat's_area_A2": 123.0, "excess_volume_A3_per_A2": 0.87, "disturbed_atoms_per_nm2": 56.9, "thickness_of_their_layer_A": 8.6, "change_in_pairs_within_2.67_A_per_nm2": {"Al–Al": 0.8, "Al–Ni": -52.8, "Ni–Ni": 26.8}, "shortest_distances_A": {"Al–Al": {"here": 2.58, "in_the_bulk": 2.86}, "Al–Ni": {"here": 2.27, "in_the_bulk": 2.48}, "Ni–Ni": {"here": 2.42, "in_the_bulk": 2.86}}, "roomiest_hole's_distance_to_its_atoms_A": {"here": 2.71, "in_the_bulk": 1.6}}, "clean": {"repeat's_area_A2": 123.0, "excess_volume_A3_per_A2": 0.29, "disturbed_atoms_per_nm2": 44.7, "thickness_of_their_layer_A": 6.8, "change_in_pairs_within_2.67_A_per_nm2": {"Al–Al": 7.3, "Al–Ni": -33.3, "Ni–Ni": 17.1}, "shortest_distances_A": {"Al–Al": {"here": 2.61, "in_the_bulk": 2.86}, "Al–Ni": {"here": 2.27, "in_the_bulk": 2.48}, "Ni–Ni": {"here": 2.38, "in_the_bulk": 2.86}}, "roomiest_hole's_distance_to_its_atoms_A": {"here": 2.08, "in_the_bulk": 1.6}}}, "structure": {"repeat_in_the_plane_A": [[8.5913, 0.0, 0.0], [-2.8638, 14.3188, 0.0]], "lower_crystal": {"fills_the_heights_below_A": -0.143, "vectors_A": [[-2.8638, 0.0, 0.0], [0.0, -14.3188, 0.0], [0.0, -4.0093, 0.5728]], "atoms_A": [["Ni", 4.296, 12.314, 0.286], ["Al", 2.864, 14.319, 0.0]]}, "atoms_between_A": [["Al", 5.723, -0.001, -0.002], ["Al", 0.0, 0.0, 0.0], ["Al", 2.868, 0.001, 0.002], ["Ni", 4.296, 12.343, 0.298], ["Ni", 1.419, 12.337, 0.33], ["Ni", -1.419, 12.329, 0.332], ["Al", -0.001, 10.314, 0.517], ["Al", 5.733, 10.322, 0.528], ["Al", 2.861, 10.327, 0.534], ["Ni", 1.445, 8.29, 0.802], ["Ni", -1.432, 8.264, 0.807], ["Ni", 4.287, 8.283, 0.82], ["Al", 0.014, 6.281, 1.161], ["Al", 5.727, 6.281, 1.173], ["Al", 2.856, 6.283, 1.176], ["Ni", 1.438, 4.28, 1.451], ["Ni", 4.288, 4.274, 1.462], ["Ni", 7.16, 4.286, 1.475], ["Al", -0.021, 2.257, 1.711], ["Al", 2.879, 2.267, 1.724], ["Al", 5.722, 2.264, 1.73], ["Ni", 1.421, 0.302, 2.099], ["Ni", 4.321, 0.297, 2.137], ["Ni", 7.132, 0.28, 2.137], ["Al", 2.849, 12.617, 2.309], ["Al", 5.735, 12.636, 2.323], ["Al", -0.005, 12.626, 2.34], ["Ni", -1.412, 10.585, 2.507], ["Ni", 4.303, 10.612, 2.514], ["Ni", 1.403, 10.585, 2.523], ["Al", 0.004, 8.567, 2.736], ["Al", 5.716, 8.589, 2.743], ["Al", 2.887, 8.588, 2.768], ["Ni", 4.283, 6.558, 3.19], ["Ni", 7.207, 6.527, 3.192], ["Ni", 1.419, 6.531, 3.22], ["Al", 5.716, 4.551, 3.433], ["Al", 0.002, 4.551, 3.435], ["Al", 2.872, 4.533, 3.457], ["Ni", 1.393, 2.566, 3.669], ["Ni", 7.155, 2.505, 3.723], ["Ni", 4.317, 2.583, 3.781], ["Al", 2.843, 0.645, 4.117], ["Al", -0.005, 0.571, 4.198], ["Al", 5.709, 0.537, 4.323], ["Ni", 4.264, 12.857, 4.325], ["Ni", -1.39, 12.991, 4.367], ["Ni", 1.386, 12.908, 4.368], ["Al", 5.784, 10.962, 4.461], ["Al", 2.822, 10.91, 4.463], ["Al", -0.013, 10.85, 4.559], ["Ni", -1.473, 8.847, 4.603], ["Ni", 1.462, 8.843, 4.62], ["Ni", 4.349, 8.885, 4.759], ["Al", 5.762, 6.922, 5.031], ["Al", 2.882, 6.868, 5.107], ["Al", 0.003, 7.038, 5.203], ["Al", 0.027, 2.796, 5.831], ["Al", 5.712, 2.794, 5.855], ["Al", 2.826, 2.566, 6.093], ["Ni", 7.279, 0.851, 6.304], ["Ni", 4.213, 11.034, 6.341], ["O", 7.162, 3.74, 6.371], ["O", 1.461, 3.711, 6.428], ["Al", 5.491, 13.018, 6.437], ["Ni", 1.322, 0.619, 6.465], ["Ni", 1.492, 11.321, 6.468], ["Ni", 2.905, 13.295, 6.513], ["Al", 0.54, 13.777, 6.536], ["Ni", -1.013, 11.852, 6.54], ["Al", 2.709, 9.174, 6.552], ["Ni", -0.024, 9.361, 6.558], ["O", 5.841, 6.064, 6.59], ["Al", 6.094, 9.575, 6.617], ["O", 2.795, 6.033, 6.654], ["O", 0.032, 6.092, 6.819], ["O", 4.321, 3.119, 6.945], ["Al", 7.128, 5.116, 7.481], ["Al", 1.526, 5.126, 7.528], ["Al", 5.128, 6.984, 7.915], ["Al", 0.399, 7.664, 8.056], ["Ni", 2.811, 7.37, 8.151], ["Ni", 4.361, 9.311, 8.286], ["Ni", 5.798, 11.357, 8.413], ["Al", 3.35, 11.807, 8.422], ["Al", -0.429, 10.644, 8.475], ["Al", 5.371, 0.369, 8.52], ["Ni", 1.791, 9.826, 8.52], ["Ni", 6.823, 8.583, 8.525], ["Al", -1.371, 13.331, 8.561], ["Ni", 1.052, 12.633, 8.6], ["Ni", 4.826, 14.016, 8.614], ["Al", 0.537, 1.762, 8.784], ["Al", 4.333, 3.076, 8.813], ["Ni", 2.897, 0.962, 8.816], ["Ni", 6.754, 2.358, 9.154], ["Ni", -0.358, 4.32, 9.475], ["Ni", 1.987, 3.683, 9.515], ["Ni", 5.815, 4.915, 9.606], ["Al", 3.482, 5.599, 9.723], ["Ni", 1.159, 6.23, 9.863], ["Al", -1.289, 6.762, 9.942], ["Ni", 4.882, 7.644, 10.112], ["Al", 2.469, 8.33, 10.212], ["Ni", 0.021, 8.948, 10.277], ["Al", 6.149, 9.784, 10.337], ["Ni", 3.786, 10.401, 10.399], ["Al", 1.42, 11.06, 10.506], ["Ni", -0.973, 11.773, 10.53], ["Al", 5.246, 12.415, 10.535], ["Ni", 2.886, 13.069, 10.562], ["Al", 0.518, 13.728, 10.708], ["Ni", 0.982, 0.075, 10.757], ["Ni", 4.841, 1.393, 10.781], ["Al", 7.215, 0.713, 10.857], ["Al", 2.491, 1.982, 11.088], ["Ni", 0.127, 2.638, 11.238], ["Al", 6.353, 3.332, 11.309], ["Ni", 3.951, 3.954, 11.427], ["Al", 1.526, 4.652, 11.631], ["Ni", -0.83, 5.303, 11.756], ["Al", 5.35, 5.988, 11.8], ["Ni", 2.973, 6.675, 11.917], ["Al", 0.56, 7.345, 12.014], ["Ni", 6.744, 8.047, 12.024], ["Al", 4.33, 8.757, 12.202], ["Ni", 1.899, 9.428, 12.296], ["Al", -0.48, 10.097, 12.354], ["Ni", 5.718, 10.813, 12.451], ["Al", 3.345, 11.455, 12.504], ["Ni", 0.946, 12.114, 12.624], ["Al", -1.409, 12.785, 12.686], ["Ni", 4.809, 13.436, 12.748], ["Al", 2.441, 14.093, 12.787], ["Ni", 2.949, 0.405, 12.966], ["Al", 0.568, 1.065, 13.05], ["Ni", 6.795, 1.718, 13.129], ["Al", 4.41, 2.371, 13.208], ["Ni", 2.039, 3.017, 13.356], ["Al", -0.364, 3.692, 13.492], ["Ni", 5.825, 4.362, 13.537], ["Al", 3.429, 5.052, 13.672], ["Ni", 1.021, 5.734, 13.799], ["Al", 7.221, 6.423, 13.864], ["Ni", 4.822, 7.101, 13.946], ["Al", 2.431, 7.776, 14.08], ["Ni", 0.038, 8.462, 14.157], ["Al", 6.239, 9.121, 14.219], ["Ni", 3.848, 9.813, 14.339], ["Al", 1.465, 10.465, 14.448], ["Ni", -0.923, 11.128, 14.529], ["Al", 5.291, 11.802, 14.61], ["Ni", 2.913, 12.463, 14.684], ["Al", 0.539, 13.113, 14.803], ["Ni", -1.849, 13.771, 14.912], ["Al", 7.24, 0.123, 14.97], ["Ni", 4.865, 0.772, 15.041], ["Al", 2.482, 1.439, 15.18], ["Ni", 0.107, 2.1, 15.304], ["Al", 6.299, 2.776, 15.354], ["Ni", 3.914, 3.448, 15.447], ["Al", 1.514, 4.126, 15.577], ["Ni", -0.888, 4.805, 15.662]], "upper_crystal": {"fills_the_heights_above_A": 15.71, "vectors_A": [[-8.5913, 0.0, 0.0], [2.8638, -14.3188, 0.0], [3.8184, 1.3364, 0.1909]], "atoms_A": [["Ni", -0.888, 4.805, 15.662], ["Al", -3.275, 5.473, 15.757]]}}, "notes_on_the_results": {"doubts": ["The host has changed its form, which the added resistance includes. With the guests taken out again, r²SCAN relaxes it to 3.88 eV a repeat above the clean form, where it has 0.796 fΩ m² against the clean form's 0.723.", "The segregation energy counts from the guest as an added atom in the bulk. ", "Fewer than two of the independent searches ended on a form that r²SCAN puts within 0.03 J/m² of this one, so a lower one may well exist.", "Of the clean boundary. In r²SCAN, PBEsol and LAK: a crystal's potential in the slab strays from its bulk's by over 0.15 eV somewhere, so the slab may be too short."]}, "run_times": ["search for the boundary's low forms, on the learned potentials PET-MAD-XS and PET-MAD, 5 runs: 8,020 to 9,522 s each on 32 vCPUs (AMD EPYC, Intel Xeon).", "anneals by molecular dynamics, and relaxations with a learned potential, and not DFT, 2 runs (322 to 326 atoms): 666 to 786 s each on one shared H100.", "r²SCAN relaxation of a form of the boundary, in our DFT code, 23 runs (322 to 326 atoms): 254 to 1,034 s each on 16 vCPUs (AMD EPYC, AMD EPYC 9755, Intel Xeon, Intel Xeon 6975P-C, Intel Xeon Platinum 8488C).", "r²SCAN single points of the grains' perfect crystals, in our DFT code, 2 runs (2 atoms): 10 to 21 s each on one H200.", "r²SCAN relaxation of a form of the boundary, in our DFT code (326 atoms): 16 s on one H100.", "r²SCAN relaxation of the clean boundary, in our DFT code (310 atoms): 15 s on one H200.", "relaxations of the guest in the perfect crystal's holes, on the learned potential PET-MAD (145 atoms): 73 s on 32 vCPUs (AMD EPYC).", "r²SCAN relaxation of the guest in the perfect crystal, in our DFT code (145 atoms): 14 s on one H200.", "r²SCAN single point of the perfect supercell, in our DFT code, 2 runs (144 atoms): 7 to 56 s each on one H200.", "r²SCAN single point of the guest in the perfect crystal, in our DFT code (145 atoms): 77 s on one H200.", "PBEsol relaxation of the bulk, in our DFT code (2 atoms): 6 s on 16 vCPUs (AMD EPYC).", "PBEsol single point of the guest in the perfect crystal, in our DFT code (145 atoms): 37 s on one H200.", "PBEsol single point of the perfect supercell, in our DFT code (144 atoms): 54 s on one H200.", "RPBE relaxation of the bulk, in our DFT code (2 atoms): 6 s on 16 vCPUs (AMD EPYC).", "RPBE single point of the guest in the perfect crystal, in our DFT code (145 atoms): 45 s on one H200.", "RPBE single point of the perfect supercell, in our DFT code (144 atoms): 29 s on one H200.", "r²SCAN single point of the bicrystal with its guests, in our DFT code (322 atoms): 96 s on one H100.", "PBEsol single point of the bicrystal with its guests, in our DFT code (322 atoms): 39 s on one H100.", "PBEsol single points of the grains' perfect crystals, in our DFT code (2 atoms): 18 s on one H200.", "RPBE single point of the bicrystal with its guests, in our DFT code (322 atoms): 37 s on one H100.", "RPBE single points of the grains' perfect crystals, in our DFT code (2 atoms): 11 s on one H200.", "r²SCAN single point of the bicrystal, in our DFT code (310 atoms): 71 s on one H200.", "PBEsol single point of the bicrystal, in our DFT code (310 atoms): 29 s on one H200.", "RPBE single point of the bicrystal, in our DFT code (310 atoms): 30 s on one H200.", "r²SCAN transmission in our DFT code, 2 runs (470 to 476 atoms): 681 to 684 s each on one H100.", "PBEsol transmission in our DFT code (476 atoms): 282 s on one H100.", "LAK transmission in our DFT code (476 atoms): 698 s on one H100.", "r²SCAN transmission in our DFT code (470 atoms): 350 s on one H200.", "PBEsol transmission in our DFT code (470 atoms): 267 s on one H200.", "LAK transmission in our DFT code (470 atoms): 378 s on one H200.", "r²SCAN relaxation of the boundary with its guests taken out again, in our DFT code (310 atoms): 34 s on one H100."]}